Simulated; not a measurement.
{"property": "core-level binding energies and their shifts (XPS)", "surface": "hydroxylated wurtzite ZnO(0001), with 5.6 bridging OH per nm²", "species": "What this step leaves on the surface.", "step": "Co-reactant's ligand exchange, on hydroxylated wurtzite ZnO(0001), with 5.6 bridging OH per nm²: first InMe₂(dmp) binds at O–H and loses Me as CH₄; and in this step H₂O replaces the grafted group's Me with OH, releasing CH₄", "equation": "O–InMe(dmp)* + H₂O → O–In(OH)(dmp)* + CH₄", "notation": "A star marks what is bound to the surface. The atoms before a grafted atom count the surface's hydrogens that its ligands have taken, and it may be bonded to more. Me is methyl and dmp is 3-dimethylaminopropyl.", "molecules": ["InMe₂(dmp), (3-dimethylaminopropyl)dimethylindium (DADI)", "H₂O, water", "CH₄, methane"], "structure_from": "r²SCAN+rVV10 in our DFT code relaxed it, after a search with a learned potential. Nothing here shows that the step occurs, and the product may have lower forms.", "series": ["Core levels after a step on several surfaces: first InMe₂(dmp) binds at X–H and loses Me as CH₄; and in this step H₂O replaces the grafted group's Me with OH, releasing CH₄, changing the surface", "Core levels after a step on hydroxylated wurtzite ZnO(0001), with 5.6 bridging OH per nm²: first a precursor of In binds at O–H and loses Me as CH₄; and in this step H₂O replaces the grafted group's Me with OH, releasing CH₄, changing the rest of the precursor"], "slab": "The slab was cut from the bulk crystal, with 4 bilayers, of which the lowest 2 are held. It has one OH for every two top Zn, at places that were sought with the learned potential PET-MAD and ranked in r²SCAN+rVV10. Its back has H on half of the O, which fills its bands. Here its cell has 55 O, 48 Zn, 24 H, In, 5 C and N in all, on 1.08 nm², which makes 0.92 of the added species per nm². The slab is undoped, so the field of the crystal's spontaneous polarisation isn't screened by carriers.", "definition": "A binding energy is the energy that takes one electron out of that atom's core shell, with the other electrons relaxed and the nuclei held, as in the main line of an X-ray photoelectron spectrum (XPS). It counts from the clean face's vacuum level, with the substrate's own lines held where they are on the clean face, as spectra are aligned in practice. A measured spectrum counts from the sample's Fermi level, and so lies several eV lower, so it's the distances between the lines here, the substrate's included, that compare with one. A shift is this line less the other, so that a positive one is a higher binding energy. Its initial-state part is the change in the depth of the shell's Kohn–Sham level without a hole, and its final-state part is the rest, which is negative where the hole is better screened. Satellites, multiplets and vibrations are left out.", "method": "Plane-wave PAW DFT in VASP 6.6.1, in r²SCAN, HSE06 and PBEsol, all on that one structure, with a cutoff of 450 eV, real-space projectors, Gaussian smearing of 0.05 eV, the Γ point, and the Coulomb kernel cut off across the vacuum. The PAW files are O, Zn, H, In_d, C and N_GW. Each energy is the difference of two self-consistent total energies, with and without the hole (ΔSCF). The hole is spherical and has no spin, and the rest of the core is frozen. The runs have no spin. The electron leaves the slab. Our own classical correction turns the thin slab, with a hole in every cell, into a thick solid with one hole. It treats the hole as a charge in a layered dielectric (after Komsa and Pasquarello, Phys. Rev. Lett. 110, 095505, 2013), whose permittivity is the slab's own answer to a field in r²SCAN. With a hole the bands' fillings are held, with few or no empty bands, so VASP's warnings of too few bands and of their order are expected. The energy is minimised until a step gains under 3 meV, or for at most 16 steps (twice, if those still gain over 30), in PBEsol from the ground state's orbitals, and then in each other functional from the last one's. That aims at the state which grows out of the ground state, though where the hole pulls an empty level down, electrons can drift into it. Charges are Bader's, from critic2, and count the hole's own. They're only a rough guide to a shift, since a hole makes its atom's basin swell, and the border between two atoms of one element moves easily. So a species' gain of Bader electrons overstates what the hole draws from the slab, most of all where its atom is bonded to the surface. A bond here is a distance within about 0.4 Å of the sum of two covalent radii.", "scale": "The calculation gives only differences, so each functional is made to match one measured line of each element, which no shift depends on: In 3d5/2 at 443.9 eV from the Fermi level in indium (as given by the X-Ray Data Booklet), with HSE06 made to match r²SCAN on InMe3 gas instead; O 1s at 539.9 eV in H2O gas (as given by Ozaki et al., 2016); N 1s at 405.52 eV in NH3 gas (as given by Jana and Herbert, 2023); C 1s at 290.84 eV in CH4 gas (as given by Wang and Chong, 2025); Zn 2p3/2 at 1021.8 eV from the Fermi level in zinc (as given by the X-Ray Data Booklet), with HSE06 made to match r²SCAN on ZnMe2 gas instead. ", "known_errors": "Our lab check was on OH, water and small molecules on oxides, half of them on TiO₂. r²SCAN missed 14 measured shifts between two lines of one element in one sample by 0.30 eV on average, or 11% of their mean size (HSE06 by 0.31 eV and PBEsol by 0.29 eV), and by 1.1 at most, and had the right sign in 14 of the 14 of 0.2 eV or more. It missed 4 distances between lines of unlike elements by 0.34 eV on average, or 0.16% (HSE06 by 0.26 eV and PBEsol by 0.53 eV), and by 0.5 at most. That met our own marks. It had no case like this one, with such a species on this sort of substrate, so these values' errors may be larger. The scale of In and Zn is set in a metallic crystal, and carries over to other materials less well. On such scales r²SCAN's binding energies of gases were off from measurements by -0.1 to +0.1 eV for Sn, -1.2 to -0.3 eV for Ti, -1.1 to -0.3 eV for Cr, +0.3 to +0.4 eV for Fe and +0.2 to +0.9 eV for Co (at most 0.3%), and no other element was tested. A distance between such a line and another element's has that error too, and shifts between like compounds should be surer. On the molecules by which we chose the PAW files, r²SCAN's shifts differed on average from those of all-electron PySCF, whose whole core relaxes, by 0.04 eV for In (2%; 3 molecules; 0.08 eV in the final-state part alone), 0.03 eV for O (2%; 8 molecules; 0.05 eV in the final-state part alone), 0.04 eV for N (1%; 8 molecules; 0.02 eV in the final-state part alone), 0.05 eV for C (1%; 10 molecules; 0.03 eV in the final-state part alone) and 0.14 eV for Zn (6%; 3 molecules; 0.29 eV in the final-state part alone). In tests on a few insulators and semiconductors, a line moved by 0.03 eV on average and 0.16 at most with the holes twice as far apart, at the same coverage (21 holes, in PBEsol); by 0.03 eV on average and 0.10 at most with a thicker slab (9 holes, in PBEsol); by 0.01 eV on average and 0.08 at most with a finer k-mesh (15 holes, in PBEsol); by 0.03 eV on average and 0.13 at most with a cutoff of 600 eV and exact projectors (9 holes, in r²SCAN). Between our thin slabs of one compound, the distance of the substrate's own lines from each other varies by up to about 0.4 eV (0.7 in SrTiO₃). No shift of a surface species from a free molecule was checked against measurements, and such a one also has the error of the face's vacuum level. The lines are for this coverage, and include the field of the species in the other cells. In three PBEsol tests outside metals, a quarter of the coverage moved a line by 0.14 to 0.37 eV, or 14 to 27% of the species' change to the vacuum level. A line also depends on its structure: bonds 0.02 Å shorter moved one molecule's Hf 4f by 0.22 eV.", "doubts_on_the_structure": ["Each line's atom is described by its bonds in the structure that was used."], "not_calculated": "The lines of 1 further sort of atom in or beside the species.", "substrate": {"about": "Its own lines are of a hole on one atom near the clean slab's middle, which is only 5 Å under its outermost atoms, moved by their initial-state shifts to the mean of that element's atoms there.", "doubt": "This polar slab has a field of its own, which tilted the inner levels by about 0.14 eV a bilayer in a PBEsol test of one ending. That lowers the top's lines against the substrate's own by roughly 0.2 eV, which isn't taken out, and can be most of a shift.", "binding_energy_eV": {"Zn 2p3/2": {"r²SCAN": 1024.07, "HSE06": 1024.06, "PBEsol": 1024.09}, "O 1s": {"r²SCAN": 533.28, "HSE06": 533.11, "PBEsol": 533.52}}, "standard_deviation_of_those_atoms'_levels_in_r²SCAN_eV": {"Zn": 0.13, "O": 0.07}, "electronic_permittivity_in_the_slab's_middle_in_r²SCAN": 4.7, "change_of_the_vacuum_level_from_the_clean_face's_in_r²SCAN_eV": 0.71}, "lines": [{"line": "In 3d5/2", "atom": "In1", "which_is": "In in C5H13InNO, bonded to C and O, and to 2 O of the surface", "atoms_like_it_with_itself": 1, "bond_lengths_ang": {"C": [2.17], "O": [2.29], "surface O": [2.05, 2.11]}, "height_over_the_clean_face's_outermost_heavy_atom_ang": 1.5, "binding_energy_eV": {"r²SCAN": 447.42, "HSE06": 447.43, "PBEsol": 447.39}, "shifts": [{"from": "free InMe2(dmp)'s In bonded to 3 C and N", "eV": {"r²SCAN": -1.74, "HSE06": -1.73, "PBEsol": -1.77}, "initial-state_part_in_r²SCAN_eV": -0.77, "final-state_part_in_r²SCAN_eV": -0.97}], "in_r²SCAN": {"bader_charge_without_and_with_the_hole_e": [1.63, 2.01], "species'_gain_of_bader_electrons_with_the_hole": 0.31, "correction_for_the_hole's_images_already_included_eV": 3.36}}, {"line": "O 1s", "atom": "O2", "which_is": "O in C5H13InNO, bonded to H and In, and to Zn of the surface", "atoms_like_it_with_itself": 1, "bond_lengths_ang": {"H": [0.97], "In": [2.29], "surface Zn": [2.02]}, "hydrogen_bonds": ["accepted from O, 2.25 Å from the H"], "height_over_the_clean_face's_outermost_heavy_atom_ang": 0.6, "binding_energy_eV": {"r²SCAN": 534.07, "HSE06": 533.97, "PBEsol": 534.14}, "shifts": [{"from": "the substrate's own line", "eV": {"r²SCAN": 0.79, "HSE06": 0.86, "PBEsol": 0.61}, "initial-state_part_in_r²SCAN_eV": -0.15, "final-state_part_in_r²SCAN_eV": 0.94}, {"from": "free H2O's O bonded to 2 H", "eV": {"r²SCAN": -5.83, "HSE06": -5.93, "PBEsol": -5.76}, "initial-state_part_in_r²SCAN_eV": -2.22, "final-state_part_in_r²SCAN_eV": -3.61}], "in_r²SCAN": {"bader_charge_without_and_with_the_hole_e": [-1.29, -0.81], "species'_gain_of_bader_electrons_with_the_hole": 0.25, "correction_for_the_hole's_images_already_included_eV": 3.22}}, {"line": "N 1s", "atom": "N3", "which_is": "N in C5H13InNO, bonded to 3 C", "atoms_like_it_with_itself": 1, "bond_lengths_ang": {"C": [1.46, 1.46, 1.47]}, "height_over_the_clean_face's_outermost_heavy_atom_ang": 2.5, "binding_energy_eV": {"r²SCAN": 403.15, "HSE06": 403.2, "PBEsol": 403.27}, "shifts": [{"from": "free InMe2(dmp)'s N bonded to 3 C and In", "eV": {"r²SCAN": -2.33, "HSE06": -2.34, "PBEsol": -2.36}, "initial-state_part_in_r²SCAN_eV": -1.41, "final-state_part_in_r²SCAN_eV": -0.92}], "in_r²SCAN": {"bader_charge_without_and_with_the_hole_e": [-1.14, -1.14], "species'_gain_of_bader_electrons_with_the_hole": 0.14, "correction_for_the_hole's_images_already_included_eV": 3.55}}, {"line": "C 1s", "atom": "C4", "which_is": "C in C5H13InNO, bonded to 3 H and N", "atoms_like_it_with_itself": 2, "bond_lengths_ang": {"H": [1.09, 1.09, 1.1], "N": [1.46]}, "height_over_the_clean_face's_outermost_heavy_atom_ang": 2.3, "binding_energy_eV": {"r²SCAN": 289.31, "HSE06": 289.35, "PBEsol": 289.26}, "shifts": [{"from": "free InMe2(dmp)'s C bonded to 3 H and N", "eV": {"r²SCAN": -2.35, "HSE06": -2.32, "PBEsol": -2.37}, "initial-state_part_in_r²SCAN_eV": -1.25, "final-state_part_in_r²SCAN_eV": -1.1}], "in_r²SCAN": {"bader_charge_without_and_with_the_hole_e": [0.36, -0.78], "species'_gain_of_bader_electrons_with_the_hole": 0.11, "range_of_the_like_atoms'_initial-state_shifts_from_this_one_eV": [0.0, 0.09], "correction_for_the_hole's_images_already_included_eV": 3.5}}, {"line": "C 1s", "atom": "C5", "which_is": "C in C5H13InNO, bonded to 2 H, C and In", "atoms_like_it_with_itself": 1, "bond_lengths_ang": {"H": [1.09, 1.09], "C": [1.52], "In": [2.17]}, "height_over_the_clean_face's_outermost_heavy_atom_ang": 3.6, "binding_energy_eV": {"r²SCAN": 287.37, "HSE06": 287.42, "PBEsol": 287.54}, "shifts": [{"from": "free InMe2(dmp)'s C bonded to 2 H, C and In", "eV": {"r²SCAN": -1.42, "HSE06": -1.41, "PBEsol": -1.41}, "initial-state_part_in_r²SCAN_eV": -0.39, "final-state_part_in_r²SCAN_eV": -1.03}], "in_r²SCAN": {"bader_charge_without_and_with_the_hole_e": [-0.28, -1.15], "species'_gain_of_bader_electrons_with_the_hole": 0.24, "correction_for_the_hole's_images_already_included_eV": 3.63}}, {"line": "C 1s", "atom": "C6", "which_is": "C in C5H13InNO, bonded to 2 H, N and C", "atoms_like_it_with_itself": 1, "bond_lengths_ang": {"H": [1.09, 1.1], "N": [1.47], "C": [1.53]}, "height_over_the_clean_face's_outermost_heavy_atom_ang": 3.9, "binding_energy_eV": {"r²SCAN": 289.52, "HSE06": 289.55, "PBEsol": 289.55}, "shifts": [{"from": "free InMe2(dmp)'s C bonded to 2 H, N and C", "eV": {"r²SCAN": -1.88, "HSE06": -1.88, "PBEsol": -1.88}, "initial-state_part_in_r²SCAN_eV": -1.02, "final-state_part_in_r²SCAN_eV": -0.86}], "in_r²SCAN": {"bader_charge_without_and_with_the_hole_e": [0.39, -0.73], "species'_gain_of_bader_electrons_with_the_hole": 0.14, "correction_for_the_hole's_images_already_included_eV": 3.72}}, {"line": "C 1s", "atom": "C7", "which_is": "C in C5H13InNO, bonded to 2 H and 2 C", "atoms_like_it_with_itself": 1, "bond_lengths_ang": {"H": [1.09, 1.1], "C": [1.52, 1.53]}, "height_over_the_clean_face's_outermost_heavy_atom_ang": 4.4, "binding_energy_eV": {"r²SCAN": 288.71, "HSE06": 288.73, "PBEsol": 288.79}, "shifts": [{"from": "free InMe2(dmp)'s C bonded to 2 H and 2 C", "eV": {"r²SCAN": -1.65, "HSE06": -1.65, "PBEsol": -1.64}, "initial-state_part_in_r²SCAN_eV": -0.79, "final-state_part_in_r²SCAN_eV": -0.86}], "in_r²SCAN": {"bader_charge_without_and_with_the_hole_e": [0.04, -1.07], "species'_gain_of_bader_electrons_with_the_hole": 0.17, "correction_for_the_hole's_images_already_included_eV": 3.78}}, {"line": "O 1s", "atom": "O8", "which_is": "surface O bonded to H and Zn, and to In of the species", "atoms_like_it_with_itself": 1, "bond_lengths_ang": {"H": [0.98], "Zn": [1.97], "species In": [2.11]}, "hydrogen_bonds": ["donated to O, 1.84 Å from the H"], "height_over_the_clean_face's_outermost_heavy_atom_ang": 0.5, "binding_energy_eV": {"r²SCAN": 534.06, "HSE06": 533.98, "PBEsol": 534.11}, "shifts": [{"from": "the substrate's own line", "eV": {"r²SCAN": 0.79, "HSE06": 0.86, "PBEsol": 0.58}, "initial-state_part_in_r²SCAN_eV": -0.09, "final-state_part_in_r²SCAN_eV": 0.88}], "in_r²SCAN": {"bader_charge_without_and_with_the_hole_e": [-1.34, -0.91], "correction_for_the_hole's_images_already_included_eV": 3.2}}, {"line": "Zn 2p3/2", "atom": "Zn9", "which_is": "surface Zn bonded to 3 O, and to O of the species", "atoms_like_it_with_itself": 1, "bond_lengths_ang": {"O": [1.98, 2.01, 2.02], "species O": [2.02]}, "height_over_the_clean_face's_outermost_heavy_atom_ang": -1.2, "binding_energy_eV": {"r²SCAN": 1024.13, "HSE06": 1024.15, "PBEsol": 1024.08}, "shifts": [{"from": "the substrate's own line", "eV": {"r²SCAN": 0.06, "HSE06": 0.09, "PBEsol": -0.01}, "initial-state_part_in_r²SCAN_eV": -0.2, "final-state_part_in_r²SCAN_eV": 0.26}], "in_r²SCAN": {"bader_charge_without_and_with_the_hole_e": [1.31, 1.89], "correction_for_the_hole's_images_already_included_eV": 3.05}}, {"line": "O 1s", "atom": "O10", "which_is": "surface O bonded to 2 Zn, and to In of the species", "atoms_like_it_with_itself": 1, "bond_lengths_ang": {"Zn": [1.99, 2.05], "species In": [2.05]}, "height_over_the_clean_face's_outermost_heavy_atom_ang": 0.1, "binding_energy_eV": {"r²SCAN": 532.39, "HSE06": 532.27, "PBEsol": 532.64}, "shifts": [{"from": "the substrate's own line", "eV": {"r²SCAN": -0.88, "HSE06": -0.84, "PBEsol": -0.88}, "initial-state_part_in_r²SCAN_eV": -0.71, "final-state_part_in_r²SCAN_eV": -0.17}], "in_r²SCAN": {"bader_charge_without_and_with_the_hole_e": [-1.24, -0.79], "correction_for_the_hole's_images_already_included_eV": 3.18}}, {"line": "O 1s", "atom": "O11", "which_is": "surface O bonded to H and 2 Zn", "atoms_like_it_with_itself": 2, "bond_lengths_ang": {"H": [0.97], "Zn": [2.03, 2.06]}, "hydrogen_bonds": ["donated to O, 2.25 Å from the H"], "height_over_the_clean_face's_outermost_heavy_atom_ang": 0.2, "binding_energy_eV": {"r²SCAN": 534.02, "HSE06": 533.93, "PBEsol": 534.11}, "shifts": [{"from": "the substrate's own line", "eV": {"r²SCAN": 0.74, "HSE06": 0.82, "PBEsol": 0.58}, "initial-state_part_in_r²SCAN_eV": -0.16, "final-state_part_in_r²SCAN_eV": 0.9}], "in_r²SCAN": {"bader_charge_without_and_with_the_hole_e": [-1.3, -0.81], "range_of_the_like_atoms'_initial-state_shifts_from_this_one_eV": [0.0, 0.21], "correction_for_the_hole's_images_already_included_eV": 3.11}}], "agreement_of_the_functionals": {"shifts_whose_sign_they_agree_on": 11, "shifts_whose_sign_they_disagree_on": 0, "other_shifts_within_0.1_eV_of_zero_in_one_or_more": 1, "their_mean_span": "0.10 eV, or 6% of the shifts' mean size"}, "clean_face's_top_atoms'_binding_energies_in_r²SCAN_eV": ["O bonded to H and 3 Zn, 0.0 Å deep: 534.63", "Zn bonded to 5 O, 1.1 Å deep: 1024.53", "Zn bonded to 4 O, 1.4 Å deep: 1024.38", "O bonded to 4 Zn, 1.7 Å deep: 533.29", "O bonded to 4 Zn, 2.1 Å deep: 533.06"], "structure": {"about": "In Å, with z along the outward normal. The atoms with lines are numbered, and the rest of the species and the slab's nearest atoms follow.", "cell_ang": [[11.174, 0.0, 0.0], [-5.587, 9.677, 0.0], [0.0, 0.0, 27.0]], "atoms": ["In1 0.00 0.00 0.00", "O2 -2.13 0.17 -0.83", "N3 2.32 -0.64 1.02", "C4 3.24 0.48 0.82", "C5 -0.36 0.25 2.13", "C6 1.94 -0.77 2.44", "C7 0.96 0.31 2.89", "O8 -0.13 -1.88 -0.94", "Zn9 -3.02 -0.01 -2.63", "O10 1.07 1.12 -1.34", "O11 -4.33 2.27 -1.30", "C 2.94 -1.87 0.54", "H -0.97 1.14 2.29", "H -0.95 -0.61 2.45", "H 1.42 1.30 2.77", "H 0.80 0.18 3.97", "H 2.85 -0.76 3.07", "H 1.47 -1.75 2.55", "H 3.19 -1.76 -0.52", "H 2.25 -2.70 0.65", "H 3.87 -2.10 1.09", "H 3.51 0.55 -0.23", "H 4.16 0.36 1.41", "H 2.77 1.42 1.09", "H -2.54 -0.60 -0.41", "H -3.84 1.61 -0.78", "H 0.41 -2.68 -0.76", "Zn -0.37 -1.67 -2.88", "O -2.26 -1.69 -3.36", "Zn -0.19 1.51 -2.82", "O -2.07 1.62 -3.34", "O -4.91 0.03 -3.33", "Zn -3.21 3.13 -2.76", "Zn 2.29 0.13 -2.65", "Zn -5.72 1.71 -2.71", "O -4.35 -1.92 -1.31", "H 1.41 -5.03 -0.78", "O -7.78 -1.58 -3.05", "O -5.01 3.33 -3.56", "O 0.59 -0.14 -3.60", "O 1.16 -4.27 -1.32", "H -4.62 -2.41 -0.52", "Zn 2.40 -3.32 -2.74", "Zn 2.41 3.31 -2.69", "O 0.66 3.11 -3.57", "O 0.66 -3.16 -3.60", "O -7.68 1.68 -3.14", "Zn -5.79 -1.62 -2.73", "Zn -3.31 -3.22 -2.60"]}, "run_times": ["the ground state of a slab in VASP, in PBEsol and then r²SCAN and then HSE06, with its answer to a field (134 atoms): 2,973 s on 16 vCPUs (AMD EPYC).", "a core hole of a slab in VASP, in PBEsol and then r²SCAN and then HSE06, 11 runs (134 atoms): 1,349 to 1,920 s each on 16 vCPUs (AMD EPYC, Intel Xeon)."]}